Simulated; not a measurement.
{"formula": "C2H6AlCl3Se", "space_group": "Pbcm", "property": "band gap", "method": {"name": "HSE06, without phonons or spin–orbit coupling, but for the values that name the coupling", "program": "dft", "known_error": "In our tests on crystals of molecules or rare-gas atoms, HSE06's gap was 2 to 4.6 eV narrower than our G₀W₀'s and 3.8 narrower than one measured band gap, though 0.3 above one edge of absorption."}, "notes": ["HSE06's band edges were sought on its k-mesh, at points where the ground state's bands lie at or near their edges, and where its own levels pointed to a narrower gap. So a place that symmetry doesn't fix is usually taken from those bands, and is only rough.", "Coordinates of k are in the reciprocal axes of the conventional cell."], "structure": {"cell": {"a": 6.143, "b": 12.519, "c": 10.283}, "sites": [["Al", "4d", 0.0504, 0.0583, 0.25], ["C", "8e", 0.3452, 0.6435, 0.6094], ["H", "8e", 0.2556, 0.6388, 0.5185], ["H", "8e", 0.4276, 0.7199, 0.6199], ["H", "8e", 0.458, 0.5771, 0.6187], ["Se", "4d", 0.1323, 0.8632, 0.25], ["Cl", "4d", 0.2957, 0.5719, 0.25], ["Cl", "8e", 0.1846, 0.1208, 0.0753]], "relaxed_in": "r²SCAN+rVV10", "starting_structure": "a measured one from the Crystallography Open Database"}, "values": {"band_gap_eV": 5.98, "gap_type": "indirect", "valence_top_at": "zone-boundary point k = (0.5, 0, 0)", "conduction_bottom_at": "near k = (0, 0, 0.39)", "least_direct_gap_eV": 6.1, "least_direct_gap_at": "near k = (0, 0, 0.39)", "band_gap_with_spin_orbit_eV": 5.98}, "ground_state": {"method": "r²SCAN+rVV10", "program": "dft", "energy_above_hull_meV_per_atom": 36, "band_gap_eV": 5.15, "magnetic_order": "none"}, "notes_on_the_results": {"notes": ["Spin–orbit coupling doesn't change the gap in r²SCAN on this structure, and so is taken not to change HSE06's."]}, "run_times": {"this_property": ["HSE06 single point with band energies (52 atoms, 12 k-points, bands at 7 k-points): 64 s on 32 vCPUs (Intel Xeon).", "r²SCAN single point (52 atoms, 12 k-points): 28 s on 4 vCPUs (Intel Xeon).", "r²SCAN single point (52 atoms, 48 k-points): 31 s on 16 vCPUs (Intel Xeon).", "r²SCAN single point with band energies, 3 runs (52 atoms, 12 k-points): from 8 s (bands at 12 k-points) to 19 s (bands at 41 k-points) on 16 vCPUs (AMD EPYC), summing to 36 s.", "r²SCAN+SOC single point with band energies (52 atoms, 12 k-points, with a search for the band edges over many further k-points): 23 s on 16 vCPUs (AMD EPYC).", "Together these used 60 vCPU-minutes.", "Of these, the runs added for a study of the band edges with spin–orbit coupling (methods run: r²SCAN, r²SCAN+SOC) used 26 vCPU-minutes.", "A calculation may also rest on runs that weren't added for it."]}}